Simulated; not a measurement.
{"formula": "Ba2TeSe5", "space_group": "Cm", "property": "relaxed structure and formation energy", "method": {"name": "r²SCAN+rVV10", "program": "dft", "known_error": "On compounds with a large volume per atom in our tests, it missed measured formation enthalpies by 0.06 eV per atom and volumes by 1.7% on average. Its competing phases and elements may have used one too. Put on one zero, their energies agreed within 0.13 meV per atom in nine of ten, but about one magnetic run in fifty ended in another state."}, "notes": ["A learned potential took the relaxation's first steps, and DFT finished it. No distortion of lower symmetry was looked for, except any that an order of spins or orbitals brings, so the crystal may be unstable against one.", "The values with spin–orbit coupling rest on a further run, with no atom moved. All the others leave it out.", "The hull is built from a list of measured and predicted phases of these elements, in the same method. Most of those were relaxed by a learned potential and then loosely by DFT, which in a few left the potential's cell as it was.", "A label such as Ba1 counts that element's sites, in the structure's order.", "The formation energy is relative to bcc Ba, trigonal Te and trigonal Se.", "Our list of phases has no other structure of this formula, so none was compared.", "Without spin–orbit coupling, a narrow gap in r²SCAN+rVV10 of a compound of Sb, Te, Hg or Tl can be too wide as well as too narrow."], "caution": "Some of these results are doubtful; see the notes after them.", "structure": {"cell": {"a": 11.495, "b": 7.514, "c": 7.654, "beta": 131.79}, "sites": [["Ba", "2a", 0, 0, 0], ["Ba", "2a", 0.5001, 0, 0.4848], ["Te", "2a", 0.1786, 0, 0.7179], ["Se", "2a", 0.6748, 0, 0.2388], ["Se", "4b", 0.2477, 0.257, 0.9993], ["Se", "4b", 0.2557, 0.2514, 0.5007]], "relaxed_in": "r²SCAN+rVV10", "before_relaxation": {"source": "a calculated one from the Alexandria database", "space_group": "Cm", "cell": {"a": 11.701, "b": 7.563, "c": 7.722, "beta": 131.23}, "sites": [["Ba", "2a", 0, 0, 0], ["Ba", "2a", 0.5002, 0, 0.4836], ["Te", "2a", 0.1792, 0, 0.7177], ["Se", "2a", 0.6787, 0, 0.2396], ["Se", "4b", 0.2475, 0.2585, 0.9999], ["Se", "4b", 0.256, 0.2493, 0.5014]]}}, "values": {"formation_energy_eV_per_atom": -1.231, "energy_above_hull_meV_per_atom": 30, "cohesive_energy_eV_per_atom": 3.79, "band_gap_eV": 0.65, "gap_is_direct": false, "least_direct_gap_eV": 0.69, "density_g_per_cm3": 5.37, "volume_Å3_per_atom": 30.8, "magnetic_order": "none", "formation_energy_with_spin_orbit_eV_per_atom": -1.23, "band_gap_with_spin_orbit_eV": 0.6, "least_direct_gap_with_spin_orbit_eV": 0.64, "dimensions_of_bonding": 3, "is_polar": true, "nearest_neighbours_Å": {"Se–Se": 2.43, "Te–Se": 2.59, "Ba–Se": 3.4}, "neighbours": {"Ba1": "8 Se (4 at 3.42, 2 at 3.44 and 2 at 3.45 Å) and 1 Te at 3.84 Å [2 more Se at 4.07 Å]", "Ba2": "9 Se at 3.40 to 3.55 Å", "Te": "4 Se (2 at 2.59 and 2 at 3.01 Å, the nearest two 96° apart) and 1 Ba at 3.84 Å", "Se1": "4 Se (2 at 2.43 and 2 at 3.07 Å, the nearest two 101° apart) and 1 Ba at 3.55 Å", "Se2": "1 Te at 2.59 Å, 1 Se at 3.07 Å and 4 Ba at 3.40 to 3.46 Å", "Se3": "1 Se at 2.43 Å, 1 Te at 3.01 Å (Se–Se–Te 148°) and 4 Ba (2 at 3.42 and 2 at 3.45 Å)"}, "lowest_mixture_of_other_formulas": [{"formula": "BaTeSe3", "space_group": "Pnma", "share_of_atoms": 0.625, "formation_energy_eV_per_atom": -1.033, "structure_is_by_analogy": true}, {"formula": "BaSe3", "space_group": "P-42_1m", "share_of_atoms": 0.25, "formation_energy_eV_per_atom": -1.266, "structure_is_from": "the Materials Project"}, {"formula": "BaSe", "space_group": "Fm-3m", "share_of_atoms": 0.125, "formation_energy_eV_per_atom": -2.395, "structure_is_from": "the Materials Project"}], "energy_above_that_mixture_meV_per_atom": 30}, "notes_on_the_results": {"notes": ["With a gap as narrow as this crystal's, r²SCAN+rVV10 can put the wrong valley lowest, as it does in Ge.", "Through its 8 Se, Ba1 shares faces with 2 Ba, edges with 4 Ba and 4 Te, and corners with 8 Ba. Through its 9 Se, Ba2 shares faces with 2 Ba, edges with 4 Ba and 4 Te, and corners with 8 Ba. Through its 4 Se, Te shares edges with 8 Ba.", "The relaxed crystal is itself among the listed phases, one from Alexandria.", "No moments survive from a start with parallel spins.", "The band gap is indirect, from Γ to the zone-boundary point k = (1, 0, 0). The least direct gap lies at the zone-boundary point k = (1, 0, 0). Here k is in the reciprocal axes of the conventional cell."]}, "run_times": {"relaxation_and_ground_state": ["The learned potential PET-MAD, first guess at the structure, which DFT may not use (8 atoms): 10 s on 4 vCPUs (Intel Xeon).", "r²SCAN+rVV10 single point, 3 runs (8 atoms): from 16 s (60 k-points) to 29 s (180 k-points) on 4 vCPUs (AMD EPYC), summing to 65 s.", "r²SCAN+rVV10 relaxation (8 atoms, 36 k-points, 8 steps): 25 s on 4 vCPUs (AMD EPYC).", "r²SCAN+rVV10 single point with band energies (8 atoms, 100 k-points, bands at 171 k-points): 22 s on 16 vCPUs (AMD EPYC).", "r²SCAN+rVV10 single point with band energies, 3 runs (8 atoms, 100 k-points): from 25 s (bands at 6 k-points) to 38 s (bands at 28 k-points) on 4 vCPUs (AMD EPYC), summing to 91 s.", "r²SCAN+rVV10+SOC single point with band energies (8 atoms, 60 k-points, bands at 9 k-points): 20 s on 16 vCPUs (AMD EPYC).", "r²SCAN+rVV10+SOC single point with band energies (8 atoms, 60 k-points, with a search for the band edges over many further k-points): 6.4 min on 4 vCPUs (Intel Xeon).", "Together these used 50 vCPU-minutes."]}}